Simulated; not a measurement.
{"formula": "Ca2AgP", "space_group": "P2_1/m", "property": "band gap", "method": {"name": "HSE06, without phonons or spin–orbit coupling, but for the values that name the coupling", "program": "dft", "known_error": "In our tests on 80 compounds of Cu or Ag, HSE06 missed the measured gap by 0.35 eV on average, and was usually too narrow."}, "notes": ["HSE06's band edges were sought on its k-mesh, at points where the ground state's bands lie at or near their edges, and where its own levels pointed to a narrower gap. So a place that symmetry doesn't fix is usually taken from those bands, and is only rough.", "Coordinates of k are in the reciprocal axes of the conventional cell."], "values": {"band_gap_eV": 0.39, "gap_type": "indirect", "valence_top_at": "near k = (0.56, 0.03, −0.27)", "conduction_bottom_at": "near k = (0.13, 0, 0.44)", "least_direct_gap_eV": 0.82, "least_direct_gap_at": "near k = (0.31, 0, 0.34)", "band_gap_with_spin_orbit_eV": 0.38}, "structure": {"cell": {"a": 5.964, "b": 4.347, "c": 7.886, "beta": 110.04}, "sites": [["Ca", "2e", 0.2104, 0.25, 0.4296], ["Ca", "2e", 0.2293, 0.25, 0.9306], ["Ag", "2e", 0.6581, 0.25, 0.7833], ["P", "2e", 0.6672, 0.25, 0.2936]], "relaxed_in": "r²SCAN", "starting_structure": "a calculated one from the Open Quantum Materials Database"}, "ground_state": {"method": "r²SCAN", "program": "dft", "energy_above_hull_meV_per_atom": 105, "band_gap_eV": 0.32, "magnetic_order": "none"}, "notes_on_the_results": {"notes": ["The gap with spin–orbit coupling is HSE06's, less the 0.01 eV that the coupling takes from the gap in r²SCAN on this structure."]}, "run_times": {"this_property": ["HSE06 single point with band energies (8 atoms, 80 k-points, bands at 7 k-points): 20 s on 16 vCPUs (AMD EPYC).", "r²SCAN+SOC single point with band energies (8 atoms, 72 k-points, with a search for the band edges over many further k-points): 10 s on 16 vCPUs (AMD EPYC).", "Together these used 8.0 vCPU-minutes.", "Of these, the runs added for a study of the band edges with spin–orbit coupling (methods run: r²SCAN+SOC) used 2.7 vCPU-minutes.", "A calculation may also rest on runs that weren't added for it."]}}